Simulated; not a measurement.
{"material": "PbTiO₃/SrZr₀.₇₅Sn₀.₂₅O₃ on KTaO₃(001)", "family": "junctions of perovskite oxides", "design": {"substrate": "KTaO3", "face": "001", "first": "PbTiO3", "second": "SrZr0.75Sn0.25O3"}, "junction": "PbTiO₃/SrZr₀.₇₅Sn₀.₂₅O₃ on KTaO₃(001)", "structure": "perovskite", "substrate": "KTaO₃", "face": "(001)", "method": {"program": "dft", "version": "0.2.0 for most permittivities and relaxations of superlattices", "settings": "PAW at 520 eV. Each layer is relaxed in r²SCAN as a strained bulk crystal. Its band edges are those of a dielectric-dependent hybrid, which is PBE0 with its share of exact exchange set once to the inverse of the layer's electronic permittivity in r²SCAN. r²SCAN adds the shifts from a finer k-mesh and from spin–orbit coupling. The potentials at the atoms of an r²SCAN superlattice line up the two layers, whose middles are held while the interfaces relax, and the barriers are the mean of its two interfaces'."}, "check_against_measurements": {"summary": "The barrier for holes was compared with five measured junctions (Schafranek et al., 2011; Treske et al., 2015; Baniecki et al., 2017; Kim et al., 2019; Hoffmann et al., 2026), which are too few for a verdict. Two of the five are photoemission values that their authors think 0.3 and 0.4 eV too small, and two more junctions were left out since laboratories disagree. Its mean error was 0.58 eV in a value, more than the measured values' mean size of 0.34 eV, and 0.43 eV in a change between two junctions, which beats predicting no change (0.73 eV) only through one of the five. Two barriers calculated as 1.1 eV were measured as 0.16 and 0.30 eV, and one calculated as −0.54 eV as 0.15 eV. HSE06, which hadn't been chosen beforehand, did better on the same five, with 0.37 eV in a value and 0.16 eV in a change. The barrier for electrons did worse than predicting no change, with a mean error of 1.2 eV on six junctions, whose values were derived from valence offsets and gaps, or from tunnelling fits that their authors call underestimates (Kim et al., 2017 and 2019; Cho et al., 2021). Alloys and the gaps are unchecked.", "properties": {"barrier for holes": {"bar": "missed, with too few cases, an error in a change of 0.43 eV, against a bar of 0.35 and 0.73 for predicting no change, and an error in a value of 0.58 eV, against a bar of 0.17", "least_change_taken_as_resolved": "0.75 eV"}}, "failed": {"barrier for electrons": "an error in a change of 0.83 eV, against a bar of 0.13 and 0.27 for predicting no change"}}, "warnings": "An alloy is one small ordered cell, the interfaces are undoped, and the atoms don't vibrate. Whether a layer could be grown, or would relax its strain, separate or take another structure, is untested. Each bulk layer keeps a centre of inversion, so a ferroelectric is calculated unpolarised. The superlattice's free planes can polarise. In five junctions with a titanate, barring their moves in the plane changed the r²SCAN line-up by up to 0.05 eV. Relaxed in the DFT code's r²SCAN, eleven alloys' lattice constants lay from 0.1% below to 0.8% above the interpolated ones, so an alloy's strains can be out by that much. Two B cations in equal amounts are in rock-salt order, whose gap may be far from a random alloy's. The layers share an AO plane at one interface and a BO₂ plane at the other, and the barriers are the mean of the two. Those planes leave no charge even where the cations' valences differ, so any electron gas is left out.", "definitions": "The barrier for electrons is the second layer's conduction edge less the first's, and that for holes is the first's valence edge less the second's. Of the four methods, the last is the result, and the only one that the check against measurements speaks of. The substrate only sets the lattice in the plane. Strain is positive under tension, against a lattice that in an alloy is interpolated linearly between calculated ones.", "barriers_from_the_first_layer_into_the_second_eV": {"r²SCAN": {"electrons": 2.112, "holes": 0.832}, "HSE06": {"electrons": 1.988, "holes": 1.216}, "dielectric-dependent hybrid": {"electrons": 2.378, "holes": 1.69}, "that hybrid with spin–orbit coupling": {"electrons": 2.401, "holes": 1.656}}, "calculated_alignment": "straddling (type I)", "layers": [{"material": "PbTiO₃", "is_an_ordered_model_of_an_alloy": false, "strains_along_the_cell_vectors_in_the_plane_percent": [1.42, 1.42], "principal_strains_in_the_plane_percent": [1.42, 1.42], "strain_along_the_growth_percent": -1.2, "mean_bonds_A": {"Ti–O": 1.982}, "mean_B_O_B_angles_degrees": {"in the plane": 173.6, "across the plane": 171.4}, "electronic_permittivity_r2scan": 7.62, "share_of_exact_exchange": 0.131, "orbitals_of_the_edges_r2scan": {"valence": {"O 2p": 0.74, "Pb 6s": 0.259}, "conduction": {"Ti 3d": 0.998}}, "gap_eV": {"r²SCAN": 1.765, "HSE06": 2.583, "dielectric-dependent hybrid": 2.396, "that hybrid with spin–orbit coupling": 2.368}, "structure_before_relaxing_A": {"symbols": ["O", "O", "O", "O", "O", "O", "O", "O", "O", "O", "O", "O", "Ti", "Ti", "Ti", "Ti", "Pb", "Pb", "Pb", "Pb"], "cell": [[5.643, 0.0, 0.0], [0.0, 5.643, 0.0], [0.0, 0.0, 7.802716]], "positions": [[1.269675, 1.551825, -0.19506], [4.091175, 1.269675, 0.19506], [1.551825, 4.373325, -0.19506], [4.373325, 4.091175, 0.19506], [0.282161, 0.0, 1.950679], [2.539339, 2.8215, 1.950679], [1.269675, 1.551825, 4.096418], [4.091175, 1.269675, 3.706298], [1.551825, 4.373325, 4.096418], [4.373325, 4.091175, 3.706298], [-0.282161, 0.0, 5.852037], [3.103661, 2.8215, 5.852037], [0.0, 0.0, 0.0], [2.8215, 2.8215, 0.0], [0.0, 0.0, 3.901358], [2.8215, 2.8215, 3.901358], [2.8215, 0.0, 1.950679], [0.0, 2.8215, 1.950679], [2.8215, 0.0, 5.852037], [0.0, 2.8215, 5.852037]]}, "structure_after_relaxing_A": {"symbols": ["O", "O", "O", "O", "O", "O", "O", "O", "O", "O", "O", "O", "Ti", "Ti", "Ti", "Ti", "Pb", "Pb", "Pb", "Pb"], "cell": [[5.643, 0.0, 0.0], [0.0, 5.643, 0.0], [0.0, 0.0, 7.774371]], "positions": [[1.410413, 1.411057, 7.66237], [4.231913, 1.410443, 0.112001], [1.411087, 4.232557, 7.66237], [4.232587, 4.231943, 0.112001], [0.146662, -0.00026, 1.943593], [2.674838, 2.82124, 1.943593], [1.410413, 1.411057, 3.999187], [4.231913, 1.410443, 3.775184], [1.411087, 4.232557, 3.999187], [4.232587, 4.231943, 3.775184], [5.496338, 0.00026, 5.830778], [2.968162, 2.82176, 5.830778], [0.0, 0.0, 0.0], [2.8215, 2.8215, 0.0], [-0.0, 0.0, 3.887185], [2.8215, 2.8215, 3.887185], [2.840936, 0.000621, 1.943593], [-0.019436, 2.822121, 1.943593], [2.802064, -0.000621, 5.830778], [0.019436, 2.820879, 5.830778]]}}, {"material": "SrZr₀.₇₅Sn₀.₂₅O₃", "is_an_ordered_model_of_an_alloy": true, "strains_along_the_cell_vectors_in_the_plane_percent": [-2.54, -2.54], "principal_strains_in_the_plane_percent": [-2.54, -2.54], "strain_along_the_growth_percent": 2.61, "mean_bonds_A": {"Zr–O": 2.077, "Sn–O": 2.05}, "mean_B_O_B_angles_degrees": {"in the plane": 152.7, "across the plane": 173.2}, "electronic_permittivity_r2scan": 4.14, "share_of_exact_exchange": 0.242, "orbitals_of_the_edges_r2scan": {"valence": {"O 2p": 0.987, "Zr 4p": 0.012}, "conduction": {"O 2p": 0.092, "Zr 4d": 0.902}}, "gap_eV": {"r²SCAN": 4.709, "HSE06": 5.787, "dielectric-dependent hybrid": 6.465, "that hybrid with spin–orbit coupling": 6.425}, "structure_before_relaxing_A": {"symbols": ["O", "O", "O", "O", "O", "O", "O", "O", "O", "O", "O", "O", "Zr", "Zr", "Zr", "Sn", "Sr", "Sr", "Sr", "Sr"], "cell": [[5.643, 0.0, 0.0], [0.0, 5.643, 0.0], [0.0, 0.0, 8.31532]], "positions": [[1.269675, 1.551825, -0.207891], [4.091175, 1.269675, 0.207891], [1.551825, 4.373325, -0.207891], [4.373325, 4.091175, 0.207891], [0.28214, 0.0, 2.07883], [2.53936, 2.8215, 2.07883], [1.551825, 1.269675, 4.36555], [4.373325, 1.551825, 3.949769], [1.269675, 4.091175, 4.36555], [4.091175, 4.373325, 3.949769], [-0.28214, 0.0, 6.23649], [3.10364, 2.8215, 6.23649], [0.0, 0.0, 0.0], [2.8215, 2.8215, 0.0], [0.0, 0.0, 4.15766], [2.8215, 2.8215, 4.15766], [2.8215, 0.0, 2.07883], [0.0, 2.8215, 2.07883], [2.8215, 0.0, 6.23649], [0.0, 2.8215, 6.23649]]}, "structure_after_relaxing_A": {"symbols": ["O", "O", "O", "O", "O", "O", "O", "O", "O", "O", "O", "O", "Zr", "Zr", "Zr", "Sn", "Sr", "Sr", "Sr", "Sr"], "cell": [[5.643, 0.0, 0.0], [0.0, 5.643, 0.0], [0.011542, -0.01978, 8.401825]], "positions": [[1.058726, 1.755111, 8.294262], [3.865352, 1.044284, 0.008669], [1.78919, 4.578936, 8.393156], [4.595817, 3.868109, 0.107562], [0.097349, 0.077867, 2.102601], [2.731321, 2.736761, 2.112037], [1.737531, 1.103134, 4.313511], [4.538403, 1.724677, 4.190819], [1.116139, 3.898542, 4.211006], [3.917012, 4.520086, 4.088314], [5.557194, -0.097647, 6.299224], [2.923222, 2.886459, 6.289788], [-0.0, -0.0, -0.0], [2.8215, 2.8215, -0.0], [0.005771, -0.00989, 4.200912], [2.827271, 2.81161, 4.200912], [2.804345, 0.013082, 2.109171], [0.01924, 2.798765, 2.120374], [2.850197, -0.032862, 6.292654], [-0.007698, 2.824454, 6.28145]]}}], "superlattice": {"thicknesses_A": {"PbTiO₃": 21.4, "SrZr₀.₇₅Sn₀.₂₅O₃": 27.3}, "atoms_held": [1, 3, 6, 8, 11, 14, 17, 20, 23, 26, 29, 31, 34, 36, 39, 42, 45, 48, 51, 53, 56, 59, 63, 66, 70, 73, 76, 79, 82, 85, 89, 92, 95, 98, 102, 105, 108, 111, 115, 118], "structure_before_relaxing_A": {"symbols": ["O", "O", "O", "O", "O", "O", "O", "O", "O", "O", "O", "O", "O", "O", "O", "O", "O", "O", "O", "O", "O", "O", "O", "O", "O", "O", "O", "O", "O", "O", "O", "O", "O", "Ti", "Ti", "Ti", "Ti", "Ti", "Ti", "Ti", "Ti", "Ti", "Ti", "Ti", "Pb", "Pb", "Pb", "Pb", "Pb", "Pb", "Pb", "Pb", "Pb", "Pb", "Pb", "O", "O", "O", "O", "O", "O", "O", "O", "O", "O", "O", "O", "O", "O", "O", "O", "O", "O", "O", "O", "O", "O", "O", "O", "O", "O", "O", "O", "O", "O", "O", "O", "O", "O", "O", "O", "O", "O", "O", "Zr", "Zr", "Zr", "Zr", "Zr", "Zr", "Zr", "Zr", "Zr", "Zr", "Sn", "Sn", "Sn", "Sr", "Sr", "Sr", "Sr", "Sr", "Sr", "Sr", "Sr", "Sr", "Sr", "Sr", "Sr", "Sr"], "cell": [[5.643, 0.0, 0.0], [0.0, 5.643, 0.0], [0.037512, -0.064285, 48.685452]], "positions": [[1.447924, 1.346772, 48.573451], [1.410413, 1.411057, 7.66237], [1.410413, 1.411057, 15.436741], [4.231913, 1.410443, 7.886372], [4.231913, 1.410443, 15.660743], [1.448599, 4.168272, 48.573451], [1.411087, 4.232557, 7.66237], [1.411087, 4.232557, 15.436741], [4.232587, 4.231943, 7.886372], [4.232587, 4.231943, 15.660743], [0.146662, -0.00026, 1.943593], [0.146662, -0.00026, 9.717964], [0.146662, -0.00026, 17.492335], [2.674838, 2.82124, 1.943593], [2.674838, 2.82124, 9.717964], [2.674838, 2.82124, 17.492335], [1.410413, 1.411057, 3.999187], [1.410413, 1.411057, 11.773558], [1.410413, 1.411057, 19.547929], [4.231913, 1.410443, 3.775184], [4.231913, 1.410443, 11.549555], [4.231913, 1.410443, 19.323926], [1.411087, 4.232557, 3.999187], [1.411087, 4.232557, 11.773558], [1.411087, 4.232557, 19.547929], [4.232587, 4.231943, 3.775184], [4.232587, 4.231943, 11.549555], [4.232587, 4.231943, 19.323926], [5.496338, 0.00026, 5.830778], [5.496338, 0.00026, 13.605149], [2.968162, 2.82176, 5.830778], [2.968162, 2.82176, 13.605149], [2.968162, 2.82176, 21.37952], [-0.0, -0.0, 0.0], [5.643, -0.0, 7.774371], [5.643, -0.0, 15.548742], [2.8215, 2.8215, 7.774371], [2.8215, 2.8215, 15.548742], [5.643, -0.0, 3.887185], [5.643, -0.0, 11.661556], [5.643, -0.0, 19.435927], [2.8215, 2.8215, 3.887185], [2.8215, 2.8215, 11.661556], [2.8215, 2.8215, 19.435927], [2.840936, 0.000621, 1.943593], [2.840936, 0.000621, 9.717964], [2.840936, 0.000621, 17.492335], [5.623564, 2.822121, 1.943593], [5.623564, 2.822121, 9.717964], [5.623564, 2.822121, 17.492335], [2.802064, -0.000621, 5.830778], [2.802064, -0.000621, 13.605149], [0.019436, 2.820879, 5.830778], [0.019436, 2.820879, 13.605149], [0.019436, 2.820879, 21.37952], [1.050069, 1.769946, 23.372414], [1.061611, 1.750166, 31.774239], [1.073153, 1.730386, 40.176064], [3.868237, 1.039339, 23.488646], [3.879779, 1.019559, 31.890471], [3.891321, 0.999779, 40.292296], [3.865352, 1.044284, 0.008669], [1.780533, 4.593771, 23.471308], [1.792075, 4.573991, 31.873133], [1.803617, 4.554211, 40.274958], [4.598702, 3.863164, 23.587539], [4.610244, 3.843384, 31.989364], [4.621786, 3.823604, 40.391189], [4.595817, 3.868109, 0.107562], [0.100234, 0.072922, 25.582578], [0.111776, 0.053142, 33.984403], [0.123318, 0.033362, 42.386228], [2.734206, 2.731816, 25.592014], [2.745748, 2.712036, 33.993839], [2.75729, 2.692256, 42.395664], [1.740416, 1.098189, 27.793488], [1.751958, 1.078409, 36.195313], [1.7635, 1.058629, 44.597138], [4.541288, 1.719732, 27.670796], [4.55283, 1.699952, 36.072621], [4.564372, 1.680172, 44.474446], [1.119024, 3.893597, 27.690983], [1.130566, 3.873817, 36.092808], [1.142108, 3.854037, 44.494633], [3.919897, 4.515141, 27.568291], [3.931439, 4.495361, 35.970116], [3.942981, 4.475581, 44.371941], [5.548537, 5.560188, 21.377376], [5.560079, 5.540408, 29.779201], [5.571621, 5.520628, 38.181026], [5.583163, 5.500848, 46.582851], [2.926107, 2.881514, 29.769765], [2.937649, 2.861734, 38.17159], [2.949191, 2.841954, 46.573415], [5.645885, -0.004945, 23.479977], [5.657427, -0.024725, 31.881802], [5.668969, -0.044505, 40.283627], [2.824385, 2.816555, 23.479977], [2.835927, 2.796775, 31.881802], [2.847469, 2.776995, 40.283627], [2.8215, 2.8215, 0.0], [5.651656, -0.014835, 27.680889], [5.663198, -0.034615, 36.082714], [5.67474, -0.054395, 44.484539], [2.830156, 2.806665, 27.680889], [2.841698, 2.786885, 36.082714], [2.85324, 2.767105, 44.484539], [2.80723, 0.008137, 25.589148], [2.818772, -0.011643, 33.990973], [2.830314, -0.031423, 42.392798], [0.022125, 2.79382, 25.600351], [0.033667, 2.77404, 34.002176], [0.045209, 2.75426, 42.404001], [2.84154, -0.018027, 21.370806], [2.853082, -0.037807, 29.772631], [2.864624, 5.585413, 38.174456], [2.876166, 5.565633, 46.576281], [5.638187, 2.819509, 29.761427], [5.649729, 2.799729, 38.163252], [5.661271, 2.779949, 46.565077]]}, "structure_after_relaxing_A": {"symbols": ["O", "O", "O", "O", "O", "O", "O", "O", "O", "O", "O", "O", "O", "O", "O", "O", "O", "O", "O", "O", "O", "O", "O", "O", "O", "O", "O", "O", "O", "O", "O", "O", "O", "Ti", "Ti", "Ti", "Ti", "Ti", "Ti", "Ti", "Ti", "Ti", "Ti", "Ti", "Pb", "Pb", "Pb", "Pb", "Pb", "Pb", "Pb", "Pb", "Pb", "Pb", "Pb", "O", "O", "O", "O", "O", "O", "O", "O", "O", "O", "O", "O", "O", "O", "O", "O", "O", "O", "O", "O", "O", "O", "O", "O", "O", "O", "O", "O", "O", "O", "O", "O", "O", "O", "O", "O", "O", "O", "O", "Zr", "Zr", "Zr", "Zr", "Zr", "Zr", "Zr", "Zr", "Zr", "Zr", "Sn", "Sn", "Sn", "Sr", "Sr", "Sr", "Sr", "Sr", "Sr", "Sr", "Sr", "Sr", "Sr", "Sr", "Sr", "Sr"], "cell": [[5.643, 0.0, 0.0], [0.0, 5.643, 0.0], [0.037512, -0.064285, 48.685452]], "positions": [[1.251803, 1.41704, 48.388967], [1.410413, 1.411057, 7.66237], [1.422975, 1.326778, 15.446969], [4.231913, 1.410443, 7.886372], [4.237035, 1.349588, 15.634137], [1.529404, 4.331927, 48.425811], [1.411087, 4.232557, 7.66237], [1.405187, 4.149026, 15.455501], [4.232587, 4.231943, 7.886372], [4.234769, 4.16939, 15.640052], [0.112957, -0.09772, 1.909229], [0.146662, -0.00026, 9.717964], [0.12091, -0.114429, 17.501308], [2.697717, 2.675806, 1.968135], [2.674838, 2.82124, 9.717964], [2.707251, 2.696761, 17.497077], [1.422434, 1.320111, 3.983737], [1.410413, 1.411057, 11.773558], [1.433788, 1.322054, 19.555111], [4.2142, 1.312237, 3.799626], [4.231913, 1.410443, 11.549555], [4.231846, 1.334768, 19.391671], [1.403496, 4.144931, 3.961802], [1.411087, 4.232557, 11.773558], [1.426418, 4.170512, 19.54578], [4.242414, 4.137611, 3.776362], [4.232587, 4.231943, 11.549555], [4.220531, 4.169711, 19.371566], [5.506501, -0.099273, 5.825963], [5.496338, 0.00026, 13.605149], [2.95632, 2.737403, 5.831516], [2.968162, 2.82176, 13.605149], [2.979544, 2.794204, 21.396382], [-0.002434, 0.044873, -0.165561], [5.643, 0.0, 7.774371], [5.630821, 0.136276, 15.546879], [2.8215, 2.8215, 7.774371], [2.828359, 2.954678, 15.550558], [5.650887, 0.149665, 3.851459], [5.643, 0.0, 11.661556], [5.64522, 0.156314, 19.454693], [2.82176, 2.955742, 3.896786], [2.8215, 2.8215, 11.661556], [2.811721, 2.960446, 19.459307], [2.846574, 0.208709, 1.965673], [2.840936, 0.000621, 9.717964], [2.808586, 0.266362, 17.494301], [5.634434, 3.104638, 1.94116], [5.623564, 2.822121, 9.717964], [5.64097, 3.097933, 17.499293], [2.82303, 0.186426, 5.847839], [2.802064, -0.000621, 13.605149], [0.010806, 3.024801, 5.843443], [0.019436, 2.820879, 13.605149], [-0.063634, 2.983072, 21.38272], [1.06263, 1.769534, 23.443885], [1.061611, 1.750166, 31.774239], [1.073062, 1.732613, 40.168592], [3.872493, 1.045477, 23.559914], [3.879779, 1.019559, 31.890471], [3.896447, 1.007884, 40.303441], [4.07263, 1.145817, -0.068436], [1.787318, 4.604011, 23.429375], [1.792075, 4.573991, 31.873133], [1.806825, 4.560494, 40.252613], [4.594296, 3.88157, 23.645636], [4.610244, 3.843384, 31.989364], [4.619995, 3.828049, 40.38648], [4.462055, 4.061355, -0.051189], [0.133849, 0.039175, 25.595378], [0.111776, 0.053142, 33.984403], [0.153878, 0.003776, 42.381474], [2.713021, 2.773704, 25.614533], [2.745748, 2.712036, 33.993839], [2.718141, 2.716717, 42.380181], [1.738298, 1.103694, 27.801777], [1.751958, 1.078409, 36.195313], [1.759967, 1.063897, 44.58886], [4.53599, 1.716372, 27.65896], [4.55283, 1.699952, 36.072621], [4.568713, 1.68753, 44.395155], [1.118666, 3.895647, 27.733746], [1.130566, 3.873817, 36.092808], [1.147166, 3.867606, 44.539309], [3.922509, 4.516889, 27.582409], [3.931439, 4.495361, 35.970116], [3.943717, 4.482013, 44.344428], [5.515531, 5.512204, 21.384267], [5.553144, 5.554789, 29.784925], [5.571621, 5.520628, 38.181026], [5.509115, 5.550139, 46.584514], [2.939489, 2.875014, 29.776232], [2.937649, 2.861734, 38.17159], [3.016396, 2.792137, 46.509762], [5.646721, 0.018497, 23.501419], [5.657427, -0.024725, 31.881802], [5.671398, -0.04244, 40.281929], [2.824619, 2.830243, 23.513026], [2.835927, 2.796775, 31.881802], [2.845416, 2.782678, 40.275362], [2.815741, 2.855926, -0.115386], [5.653229, -0.014571, 27.692269], [5.663198, -0.034615, 36.082714], [5.668206, -0.044246, 44.475694], [2.82909, 2.811111, 27.695426], [2.841698, 2.786885, 36.082714], [2.855692, 2.771225, 44.452403], [2.802473, 0.005031, 25.601413], [2.818772, -0.011643, 33.990973], [2.826388, -0.024149, 42.38606], [0.025219, 2.805161, 25.630788], [0.033667, 2.77404, 34.002176], [0.056295, 2.773883, 42.395523], [2.830946, 0.084787, 21.346959], [2.852241, -0.035369, 29.778074], [2.864624, 5.585413, 38.174456], [2.865674, 5.585886, 46.582408], [5.63142, 2.814462, 29.770403], [5.649729, 2.799729, 38.163252], [5.666771, 2.791035, 46.57344]]}}, "run_times": ["r²SCAN relaxation of a strained layer in the DFT code, 4 runs (20 atoms): 21 to 183 s each on 16 vCPUs (AMD EPYC, Intel Xeon).", "r²SCAN bands and permittivity of a strained layer in the DFT code, 2 runs (20 atoms): 64 to 236 s each on 16 vCPUs (AMD EPYC, Intel Xeon).", "r²SCAN, HSE06, dielectric-dependent hybrid and spin–orbit levels of a strained layer in the DFT code, 2 runs (20 atoms): 248 to 257 s each on 16 vCPUs (Intel Xeon).", "r²SCAN relaxation of the superlattice (120 atoms): 381 s on 16 vCPUs (Intel Xeon)."]}